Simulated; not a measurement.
{"formula": "Pt4Cd3Al", "space_group": "P4/mmm", "property": "orbital make-up of the electronic states", "method": {"name": "r²SCAN, with Löwdin's projections of the states", "program": "our DFT code", "known_error": "In our tests on 61 crystals, our DFT code and VASP agreed within 0.05 eV on a centre and 1 point on a share nine times in ten, but another choice of orbitals often changes a share by 10 to 60% of itself, and typically moves a centre by 0.1 eV, or by 0.3 for an early metal's d and 0.7 for a metal's p."}, "notes": ["Our DFT code projects the states on free atoms' orbitals, made orthogonal by Löwdin's method, and our own script averages over energy, so counts and shares are approximate.", "A shell's centre is the mean energy of the middle 80% of its filled states, over all its element's atoms, and its marks are the means around their 10% and 90% points. Its count includes its share of the bonds, so a formally empty shell has one too.", "In our tests against measurement (in arXiv:1505.05245 and arXiv:2007.11150), r²SCAN put the d states of Zn and Cd 1.6 to 3.2 eV too high.", "Energies are from the Fermi level, and states are counted down to −12 eV, or −17 for Cd 4d and Al 3p. A shell may have gaps between its marks, so its centre is a mean and needn't be a level. Weight in a distant band can pull a mark far out, and the centre too.", "Densities of states are of both spins, and are converged to about 5%, except beside narrow peaks and in dips. Those at the Fermi level are averaged over about 0.1 eV, so beside a steep edge they take in its tail.", "These states are calculated without spin–orbit coupling, which would split Pt 5d."], "caution": "Some of these results are doubtful; see the notes after them.", "structure": {"cell": {"a": 2.938, "c": 15.133}, "sites": [["Pt", "2g", 0, 0, 0.1295], ["Pt", "2g", 0, 0, 0.3969], ["Cd", "1c", 0.5, 0.5, 0], ["Cd", "2h", 0.5, 0.5, 0.2581], ["Al", "1d", 0.5, 0.5, 0.5]], "relaxed_in": "r²SCAN", "starting_structure": "a calculated one from the Alexandria database"}, "values": {"filled_shells": {"Pt 5d": {"electrons_per_atom": 9.3, "centre_eV": -3.4, "lower_mark_eV": -5.7, "upper_mark_eV": -1.7}, "Cd 4d": {"electrons_per_atom": 10.0, "centre_eV": -9.21, "lower_mark_eV": -9.8, "upper_mark_eV": -8.4}, "Al 3p": {"electrons_per_atom": 2.3, "centre_eV": -5.15, "lower_mark_eV": -8.9, "upper_mark_eV": -1.1}}, "states_at_the_fermi_level_per_eV_per_atom": 0.26, "mean_states_per_eV_per_atom_in_ranges_from_the_fermi_level": {"−1.5 to 0 eV": 0.34, "−0.3 to 0 eV": 0.25, "0 to 0.3 eV": 0.28, "0 to 1.5 eV": 0.29}, "shares_at_the_fermi_level_percent": {"Pt 5d": 43, "Al 3p": 11, "Cd 4d": 1, "the rest": 45}, "states_at_the_fermi_level_per_eV_per_atom_of_its_element": {"Pt 5d": 0.22, "Cd 4d": 0.007, "Al 3p": 0.23}}, "ground_state": {"method": "r²SCAN", "program": "our DFT code", "energy_above_hull_meV_per_atom": 0, "magnetic_order": "none"}, "notes_on_the_results": {"notes": ["Within 1.5 eV of the Fermi level the density of states, per eV and atom and averaged over about 0.1 eV, is highest (0.59) at the lower end of that range. Within 1.5 eV of the Fermi level it is lowest (0.24) at −0.25 eV.", "The rest of the states lies in shells that aren't named, such as most elements' outer s, or in no orbital, as between the atoms. At the Fermi level it is so large that the named shells are a poor description. Most metals' empty p shells aren't projected on, so their neighbours' counts and shares take in part of that weight."]}, "run_times": {"this_property": ["Our DFT code, r²SCAN single point with density of states (8 atoms, 432 k-points, 2,420-point k-mesh for the density of states): 18 s on 16 vCPUs (Intel Xeon)."]}}